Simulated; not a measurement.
{"formula": "Co3Pt", "space_group": "Pmmm", "property": "magnetocrystalline anisotropy and orbital moments", "method": {"name": "r²SCAN with spin–orbit coupling, in the projected form, by second variation, summed by tetrahedra", "program": "dft", "known_error": "On 20 ferromagnetic metals in our tests, given their measured structures and orders, it had the measured easy direction for 16 and the anisotropy constant within a factor of two for 10, but another order can reverse its sign. r²SCAN has no unique form for spins that can tilt. On 60 random magnets with small cells, in the DFT code but with smearing, older PAW data and coarser k-meshes, the spin–orbit part in its multicollinear form, which we trust less, differed from the projected form's by a median of 21%, and had the other sign for 6. In the projected form, second variation came within 10% of self-consistent runs for 56 of the 58 of those that had both."}, "notes": ["The anisotropy is for 0 K, and includes the dipolar energy. We haven't tested the orbital moments against measurements.", "An element's sites are numbered as they come in the structure.", "The remaining notes are on the crystal's structure and ground state.", "r²SCAN puts the magnetic metals Cr, Fe and Co too low in energy beside many of their compounds, so one that has been made can seem unstable, most of all where that element is among its competing phases.", "r²SCAN can give a metal moments that are too large, or that the real one lacks, and can choose the wrong order."], "caution": "Some of these results are doubtful; see the notes after them.", "structure": {"cell": {"a": 2.654, "b": 3.449, "c": 5.297}, "sites": [["Co", "1a", 0, 0, 0], ["Co", "2t", 0.5, 0.5, 0.2228], ["Pt", "1c", 0, 0, 0.5]], "relaxed_in": "r²SCAN", "starting_structure": "a calculated one from the Alexandria database"}, "values": {"anisotropy_constant_MJ_per_m3": 0.051, "anisotropy_energy_meV_per_magnetic_atom": 0.0052, "hard_axis": "a", "direction_is_clear_of_the_k_point_error": false, "spin_magnetisation_T": 1.48, "orbital_moments_μB": {"spins along b": {"Co1": 0.053, "Co2": 0.076, "Pt": 0.085}, "spins along c": {"Co1": 0.077, "Co2": 0.084, "Pt": 0.095}}}, "measured": ["Measured on Co3Pt (phase not stated): magnetic anisotropy constant 2 MJ/m³ (K1).", "Measured on Co3Pt (phase not stated): magnetic anisotropy constant 2 MJ/m³ (298 K).", "Measured on Co3Pt (hcp, P63/mmc): magnetic anisotropy constant 2 MJ/m³ (uniaxial Ku, rounded to one digit).", "Measured on Co3Pt (phase not stated): saturation magnetisation 1.382 T.", "Measured on Co3Pt (phase not stated): saturation magnetisation 1.382 T (chemically ordered)."], "ground_state": {"method": "r²SCAN", "program": "dft", "energy_above_hull_meV_per_atom": 62, "magnetic_order": "ferromagnetic"}, "notes_on_the_results": {"notes": ["Spin–orbit coupling is added to the collinear state by second variation. In r²SCAN the spin moments within atomic spheres are Co1 1.98, Co2 2.10, Pt 0.35 μB. The magnetic atoms are taken to be those of Co1 and Co2.", "The easiest direction comes out as b. Spins along c cost 0.0052 meV per magnetic atom more, and along a, the hardest, 0.2143. The barrier between the first two is K = 0.051 MJ/m³, to within about 0.155 from the k-points and how they are summed. K is too near its error, so which direction is easier isn't settled.", "In meV per magnetic atom, the energy along c less that along b is made of −0.0159 from spin–orbit coupling in second variation with smearing, +0.0120 from removing the smearing and +0.0091 from the dipolar fields between the atoms (without a sample's shape). Half the change in each element's spin–orbit energy is Co −0.1338, Pt +0.0743. That splits what two elements cause together equally between them, and would add up to the first part if second order were exact. Here the shares add up to −0.0595, which is far from it, so they are at best a rough guide to which element causes the anisotropy.", "Orbital moments are means over a site's atoms, projected on orthogonalised (Löwdin) atomic orbitals, in second variation, and positive where parallel to the atom's spin.", "The anisotropy field 2|K|/M would be 0.087 T and the hardness 0.17, but no field, magnetic hardness or energy product is given as a value, since K's sign isn't settled.", "The elements' parts add up to far more than the first part, as second order isn't enough, so second variation may be far off a self-consistent result.", "The dipolar part is summed over the spin density of the run without spin–orbit coupling. It leaves out each atom's field on itself, taking an atom to be all the points that lie nearest to it. With touching spheres as the atoms, it would be +0.0092 meV per magnetic atom, in place of +0.0091.", "In its projected form, r²SCAN sees the spin density only along the direction that is being tested, so a tilt of the spins away from that direction has no exchange field.", "The finest k-mesh has 20,736 points. The directions' energies are summed on it by tetrahedra, which have no smearing but converge more slowly with the k-mesh. The density, the spin and orbital moments and the elements' shares have a Gaussian smearing of 0.1 eV. The PAW data and the cutoff, of 627 eV, are the defaults of the DFT code.", "The remaining notes are on the crystal's structure and ground state.", "The crystal lies 62 meV per atom above another structure of this formula, one from the Materials Project in space group P6_3/mmc."]}, "run_times": {"this_property": ["r²SCAN single point (4 atoms, 768 k-points, spin-polarised): 34 s on 4 vCPUs (Intel Xeon).", "NumPy and SciPy, dipolar sum over the spin density: 2 s on 4 vCPUs (Intel Xeon).", "r²SCAN single point with force-theorem magnetic anisotropy, continued from the converged state, 2 runs (4 atoms, 768 k-points, spin-polarised): 3.9 min (6,144-point k-mesh for the non-self-consistent bands) and 11 min (20,736-point k-mesh for the non-self-consistent bands) on 4 vCPUs (Intel Xeon).", "Together these used 60 vCPU-minutes."]}}